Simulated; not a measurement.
{"material": "ZrO2 with Sr on 3.12% of the cation sites and compensating vacancies on 1.56% of the O sites, as a (111) film at -3% biaxial strain", "wanted": "its permittivity, stiffness and piezoelectric constants", "series": ["Fluorite oxides with 1 Sr on cation sites and 1 anion vacancy, in a cell of 32 formula units, as a (111) film at -3% strain: the host changes", "ZrO2 with 1 Sr on cation sites and 1 anion vacancy, in a cell of 32 formula units, as a (111) film: the strain changes", "ZrO2 with 1 X on cation sites and 1 anion vacancy, in a cell of 32 formula units, as a (111) film at -3% strain: the element X changes"], "method": "Plane-wave PAW DFT in our DFT code, at 0 K, in a neutral periodic cell of 32 formula units, Zr31SrO63, with a smooth cutoff centred at 570 eV (510 in HSE06). Structures were searched with the learned potential PET-MAD, and relaxed on the forces of r²SCAN+rVV10. The cations are in one fixed quasi-random arrangement. Vacancies and guest anions are on the lowest sites that a search of each stress-free phase found. The search for the tetragonal phase leans against forms in which Hf and Zr lose their eighth bond, so such a form can lie lower. The film is a bulk cell with no surfaces, whose plane is held at this strain from the same composition's stress-free polar phase (positive is tensile). It can stretch and shear out of that plane. The other phases are clamped to that plane, each in the lowest of the orientations that fit it best. One that wasn't found may last in an orientation that fits less well. Values in r²SCAN, PBEsol and LDA are each relaxed again in that functional, on its own lattice. Gaps are between the last filled and the first empty level on four k-points that include Γ, after a search for lower electronic states, and HSE06's are on the r²SCAN+rVV10 structures. Optical permittivities and Born charges are by perturbation theory, on k-points that our DFT code refines. The ions' harmonic response, the stiffness and the Berry phases are by finite differences on the k-point (¼, ¼, ¼).", "definitions": "Permittivities are relative and at fixed strain, stiffnesses are at fixed field, and piezoelectric constants are the proper ones. All are those of one domain, with no part from moving walls, hopping defects or a change of phase. Axes 1, 2 and 3 are x, y and z, which lie along or near each cell's a, b and c. In the polar phase a is the long axis, and c points along the polarisation as counted from the fluorite structure. The tetragonal phase has a cell like the fluorite's, and its fourfold axis is that of its largest shift, which is usually a. d33f is along the normal of the film, with the plane across it clamped. A mean is a third of the trace. Stiffnesses are the slopes of the stress in the strained state, and C13 is that of σ3. The effective polar frequency is that at which one vibration with all the Born charges' strength would give the ions' part of the permittivity. The shifts are means along axis 3, for a field or a strain along it, and linearity is tested only there. Coordinations are Hoppe's effective ones.", "known_errors": ["Mean errors of r²SCAN+rVV10 against measurements at room temperature, with marks that were set beforehand: monoclinic and polar fluorites' static permittivity, 17% on 4 values (mark 25%); bulk yttria-stabilised zirconia's static permittivity, 21% on 4 values (mark 20%) and 44% on 1 change with doping, which misses; doped tetragonal and cubic films' static permittivity, 41% on 6 values (mark 25%), which misses; yttria-stabilised zirconia's optical permittivity, 9% on 1 value (mark 10%).", "For HfO2 and its alloys alone, the sizes were off by these amounts: static permittivity −31 to +145% (8 values).", "For ZrO2 and its alloys alone, the sizes were off by these amounts: static permittivity −11 to +27% (6 values); optical permittivity +9% (1 value).", "Laboratories differ by up to about half on these permittivities. Stiffnesses, piezoelectric constants, strained films and uncompensated vacancies weren't checked against measurements.", "Against denser k-meshes, in one or two doped cells, the semilocal permittivities, stiffnesses and e33 moved by 0.2% at most, and the shears' e by under 2%, but the one k-point splits tetragonal HfO2's two equal principal values by up to 6%.", "In 16 polar cells VASP, along our DFT code's patterns of shifts, differed on average by 2.9% in the ions' part of ε33, 3.7% in e33 and 0.6% in C33.", "In 3 doped hafnias, the standard deviation between two or three quasi-random arrangements was 0 to 2% in the monoclinic phase's mean static permittivity, 1 to 5% in the polar one's, 18 to 39% in the tetragonal one's and 7 to 43% in e33.", "In 5 doped zirconias, the standard deviation between two or three quasi-random arrangements was 0 to 1% in the monoclinic phase's mean static permittivity, 1 to 10% in the polar one's, 2 to 7% in the tetragonal one's and 3 to 32% in e33."], "doubts": ["Some of these results are doubtful; see the notes after them."], "phases": {"polar orthorhombic (Pca2₁)": {"mean_static_permittivity": {"r²SCAN+rVV10": 24.4, "r²SCAN": 25.3, "PBEsol": 25.9, "LDA": 24.6}, "static_permittivity_normal_to_the_film": {"r²SCAN+rVV10": 26.3, "r²SCAN": 27.7, "PBEsol": 28.1, "LDA": 26.1}, "static_permittivity_11_22_33": {"r²SCAN+rVV10": [20.1, 23.8, 29.2], "r²SCAN": [20.7, 24.9, 30.4], "PBEsol": [21.3, 25.8, 30.7], "LDA": [20.0, 24.0, 29.7]}, "mean_optical_permittivity": {"r²SCAN+rVV10": 5.01, "r²SCAN": 4.99, "PBEsol": 5.46, "LDA": 5.45}, "e33_C_per_m2": {"r²SCAN+rVV10": -3.0, "r²SCAN": -2.61, "PBEsol": -2.9, "LDA": -3.56}, "e31_C_per_m2": {"r²SCAN+rVV10": -1.25, "r²SCAN": -1.31, "PBEsol": -1.09, "LDA": -0.94}, "e32_C_per_m2": {"r²SCAN+rVV10": -2.65, "r²SCAN": -2.61, "PBEsol": -2.57, "LDA": -2.68}, "e15_C_per_m2": {"r²SCAN+rVV10": -0.13, "r²SCAN": -0.16, "PBEsol": -0.12, "LDA": -0.06}, "e24_C_per_m2": {"r²SCAN+rVV10": 0.71, "r²SCAN": 0.76, "PBEsol": 0.78, "LDA": 0.77}, "d33f_pm_per_V": {"r²SCAN+rVV10": -6.22, "r²SCAN": -7.16, "PBEsol": -6.79, "LDA": -6.56}, "C11_C22_C33_GPa": {"r²SCAN+rVV10": [413, 365, 334], "r²SCAN": [399, 370, 355], "PBEsol": [397, 356, 330], "LDA": [424, 368, 316]}, "C23_C13_C12_GPa": {"r²SCAN+rVV10": [113, 131, 174], "r²SCAN": [119, 129, 165], "PBEsol": [114, 133, 171], "LDA": [112, 145, 188]}, "C44_C55_C66_GPa": {"r²SCAN+rVV10": [87, 93, 123], "r²SCAN": [85, 84, 117], "PBEsol": [80, 84, 114], "LDA": [85, 93, 122]}, "gap_eV": {"r²SCAN+rVV10": 4.0, "r²SCAN": 4.03, "PBEsol": 3.54, "LDA": 3.52, "HSE06": 5.11}, "lattice_constants_A": {"r²SCAN+rVV10": [5.215, 5.014, 5.054], "r²SCAN": [5.229, 5.028, 5.074], "PBEsol": [5.201, 5.006, 5.047], "LDA": [5.159, 4.971, 5.003]}, "what_explains_them_in_r²SCAN+rVV10": {"angles_deg": [87.7, 87.9, 87.9], "volume_per_cation_site_A3": 32.97, "density_g_per_cm3": 6.176, "by_element": {"Sr": {"coordination": 6.3, "bond_A": 2.422, "bader_charge_e": 1.58, "mean_born_charge_e": 2.68, "shift_against_O_pm_per_MV_per_cm": 0.83, "shift_against_O_pm_per_percent_of_strain": -2.5}, "Zr": {"coordination": 6.6, "bond_A": 2.122, "bader_charge_e": 2.68, "mean_born_charge_e": 5.35, "shift_against_O_pm_per_MV_per_cm": 1.03, "shift_against_O_pm_per_percent_of_strain": -1.89}, "O": {"coordination": 3.3, "bond_A": 2.123, "bader_charge_e": -1.34, "mean_born_charge_e": -2.67}}, "mean_stress_in_the_plane_GPa": -12.3, "anions'_mean_polar_shift_A": 0.305, "vacancies'_and_guest_anions'_sites": [{"what": "anion vacancy", "bonded_sites": ["Sr", "Zr", "Zr"], "nearest_dopant_A": 2.1}], "effective_polar_frequency_per_cm": 312, "ions'_part_of_the_permittivity_33": {"linear": 24.3, "between fields of ±1 MV/cm": 24.4}, "with_the_ions_clamped": {"e33_C_per_m2": 0.6, "C33_GPa": 440}, "ions'_part_of_e33_C_per_m2": {"linear": -3.6, "between strains of ±0.5%": -3.6}}}, "tetragonal (P4₂/nmc)": {"orientation": "It has its fourfold axis at about 55° to the film's normal.", "mean_static_permittivity": {"r²SCAN+rVV10": 53.8, "r²SCAN": 37.7, "PBEsol": 36.0, "LDA": 41.8}, "static_permittivity_normal_to_the_film": {"r²SCAN+rVV10": 85.6, "r²SCAN": 49.9, "PBEsol": 45.5, "LDA": 58.2}, "static_permittivity's_principal_values": {"r²SCAN+rVV10": [18.4, 31.0, 112.1], "r²SCAN": [18.4, 31.9, 62.9], "PBEsol": [19.3, 31.8, 56.9], "LDA": [19.0, 30.5, 75.8]}, "mean_optical_permittivity": {"r²SCAN+rVV10": 4.89, "r²SCAN": 4.85, "PBEsol": 5.3, "LDA": 5.34}, "gap_eV": {"r²SCAN+rVV10": 4.43, "r²SCAN": 4.38, "PBEsol": 3.88, "LDA": 4.01, "HSE06": 5.55}, "lattice_constants_A": {"r²SCAN+rVV10": [5.274, 5.129, 5.125], "r²SCAN": [5.302, 5.147, 5.144], "PBEsol": [5.265, 5.13, 5.125], "LDA": [5.192, 5.074, 5.07]}, "share_of_Hf_and_Zr_with_eight_bonds_of_those_that_vacancies_allow": {"r²SCAN+rVV10": 0.29, "r²SCAN": 0.18, "PBEsol": 0.18, "LDA": 0.26}, "what_explains_them_in_r²SCAN+rVV10": {"angles_deg": [85.7, 86.5, 86.1], "volume_per_cation_site_A3": 34.43, "density_g_per_cm3": 5.914, "by_element": {"Sr": {"coordination": 6.8, "bond_A": 2.447, "bader_charge_e": 1.59, "mean_born_charge_e": 2.65, "shift_against_O_pm_per_MV_per_cm": 3.25}, "Zr": {"coordination": 6.4, "bond_A": 2.134, "bader_charge_e": 2.68, "mean_born_charge_e": 5.26, "shift_against_O_pm_per_MV_per_cm": 3.45}, "O": {"coordination": 3.2, "bond_A": 2.139, "bader_charge_e": -1.34, "mean_born_charge_e": -2.63}}, "mean_stress_in_the_plane_GPa": -0.9, "anions'_mean_tetragonal_shift_along_a_b_c_A": [0.31, 0.0, 0.01], "vacancies'_and_guest_anions'_sites": [{"what": "anion vacancy", "bonded_sites": ["Sr", "Zr", "Zr"], "nearest_dopant_A": 2.0}], "effective_polar_frequency_per_cm": 188, "ions'_part_of_the_permittivity_33": {"linear": 59.0, "between fields of ±1 MV/cm": 76.4}}}, "monoclinic (P2₁/c)": {"not_found": "It relaxed to a structure nearer to the tetragonal phase. It ended 0.34 Å rms from the pure tetragonal phase, with 1 atom over 0.7 Å from its sites, and 41% of the way to the monoclinic phase."}}, "changes": {"from": "ZrO2 with Sr on 3.12% of the cation sites and compensating vacancies on 1.56% of the O sites, as a (111) film at 0% biaxial strain", "the polar phase's static permittivity normal to the film": {"r²SCAN+rVV10": 0.7, "r²SCAN": 1.2, "PBEsol": 1.1, "LDA": 0.9, "methods_agree_on_the_sign": "yes"}, "the polar phase's e33, in C/m²": {"r²SCAN+rVV10": -1.39, "r²SCAN": -1.21, "PBEsol": -1.41, "LDA": -1.8, "methods_agree_on_the_sign": "yes"}, "the polar phase's d33 with its plane clamped, in pm/V": {"r²SCAN+rVV10": -3.36, "r²SCAN": -4.05, "PBEsol": -4.07, "LDA": -4.21, "methods_agree_on_the_sign": "yes"}, "the tetragonal phase's static permittivity normal to the film, with its fourfold axis at about 55° to the film's normal": {"r²SCAN+rVV10": 35.4, "r²SCAN": -1.5, "PBEsol": -5.0, "LDA": 15.2, "methods_agree_on_the_sign": "no"}}, "r²SCAN+rVV10_structure_of_the_polar_phase": {"cell_A": [[10.426, 0.196, 0.199], [0.18, 10.024, 0.199], [0.18, 0.196, 10.104]], "fractional_positions": {"Sr": "0.9994 0.0167 0.9987", "Zr": "0.9821 0.9918 0.5015; 0.0130 0.7580 0.7555; 0.0133 0.7579 0.2512; 0.9874 0.4849 0.9979; 0.9837 0.4968 0.5013; 0.0139 0.2556 0.7412; 0.0134 0.2639 0.2713; 0.7647 0.9857 0.7460; 0.7647 0.9863 0.2460; 0.7372 0.7614 0.0031; 0.7332 0.7605 0.5008; 0.7655 0.4868 0.7507; 0.7639 0.4889 0.2467; 0.7293 0.2558 0.9997; 0.7282 0.2575 0.4986; 0.4815 0.9905 0.0006; 0.4817 0.9903 0.5005; 0.5168 0.7577 0.7533; 0.5161 0.7585 0.2534; 0.4903 0.4973 0.9980; 0.4854 0.4947 0.4974; 0.5174 0.2571 0.7490; 0.5147 0.2563 0.2507; 0.2612 0.9844 0.7544; 0.2619 0.9838 0.2532; 0.2322 0.7565 0.0006; 0.2301 0.7597 0.5026; 0.2638 0.4906 0.7449; 0.2639 0.4912 0.2461; 0.2529 0.2637 0.9899; 0.2374 0.2591 0.4956", "O": "0.8658 0.8505 0.8721; 0.8791 0.8470 0.6230; 0.8699 0.8557 0.3778; 0.8721 0.8365 0.1305; 0.9342 0.5789 0.8147; 0.8128 0.5875 0.5685; 0.9316 0.5838 0.3159; 0.8142 0.5778 0.0618; 0.8723 0.3415 0.8752; 0.8790 0.3529 0.6224; 0.8656 0.3553 0.3787; 0.8894 0.3391 0.1249; 0.9339 0.0805 0.7685; 0.8053 0.0794 0.5482; 0.9420 0.0823 0.2934; 0.7968 0.0855 0.0661; 0.6157 0.8946 0.8757; 0.6288 0.8945 0.6249; 0.6164 0.8930 0.3743; 0.6277 0.8958 0.1259; 0.6841 0.6582 0.8181; 0.5617 0.6621 0.5649; 0.6846 0.6576 0.3188; 0.5653 0.6610 0.0689; 0.6181 0.3933 0.8713; 0.6308 0.3952 0.6231; 0.6156 0.3927 0.3716; 0.6336 0.3926 0.1239; 0.6835 0.1589 0.8139; 0.5590 0.1592 0.5663; 0.6839 0.1608 0.3146; 0.5503 0.1635 0.0617; 0.3709 0.8534 0.8786; 0.3782 0.8516 0.6279; 0.3686 0.8516 0.3793; 0.3831 0.8525 0.1267; 0.4323 0.5884 0.8136; 0.3142 0.5871 0.5648; 0.4315 0.5854 0.3107; 0.3150 0.5829 0.0639; 0.3748 0.3595 0.8697; 0.3830 0.3516 0.6205; 0.3680 0.3551 0.3708; 0.3855 0.3548 0.1207; 0.4212 0.0941 0.8217; 0.3093 0.0874 0.5726; 0.4308 0.0855 0.3167; 0.2932 0.0827 0.0676; 0.1249 0.8798 0.8693; 0.1273 0.8969 0.6251; 0.1158 0.8933 0.3771; 0.1390 0.8795 0.1334; 0.1810 0.6522 0.8213; 0.0635 0.6589 0.5715; 0.1840 0.6580 0.3239; 0.0681 0.6440 0.0752; 0.1234 0.3885 0.8723; 0.1336 0.3907 0.6230; 0.1190 0.3998 0.3738; 0.1316 0.3630 0.1221; 0.1663 0.1480 0.8410; 0.0582 0.1706 0.5442; 0.1860 0.1609 0.3132"}}, "notes_on_the_results": {"doubts": ["In every method the tetragonal cell has distorted with the cell's own period, and only 18 to 29% of the Hf and Zr that could have eight bonds keep them. That can halve its permittivity.", "The tetragonal phase's ions don't respond linearly to fields of ±1 MV/cm in r²SCAN+rVV10, so its linear values may hold only for much smaller ones."]}, "run_times": ["one phase's search with PET-MAD, and its r²SCAN+rVV10 relaxations in our DFT code, 3 runs (95 atoms): 446 to 555 s each on 4 vCPUs (AMD EPYC).", "one phase's search with PET-MAD, and its r²SCAN+rVV10 relaxations in our DFT code, 3 runs (95 atoms): 570 to 1,305 s each on 8 vCPUs (AMD EPYC, Intel Xeon).", "one phase's r²SCAN+rVV10 relaxations in our DFT code as a clamped film, with starts and steps from PET-MAD, 3 runs (95 atoms): 227 to 385 s each on 8 vCPUs (AMD EPYC, Intel Xeon).", "r²SCAN+rVV10 relaxations and responses to fields and strains, for 2 phases, in our DFT code (95 atoms): 1,716 s on 16 vCPUs (AMD EPYC 9R45).", "the phases relaxed again in r²SCAN, in our DFT code, with steps from PET-MAD (95 atoms): 1,102 s on 8 vCPUs (Intel Xeon).", "r²SCAN relaxations and responses to fields and strains, for 2 phases, in our DFT code (95 atoms): 1,530 s on 16 vCPUs (AMD EPYC 9755).", "the phases relaxed again in PBEsol, in our DFT code, with steps from PET-MAD (95 atoms): 1,002 s on 8 vCPUs (Intel Xeon).", "PBEsol relaxations and responses to fields and strains, for 2 phases, in our DFT code (95 atoms): 1,435 s on 16 vCPUs (Intel Xeon).", "the phases relaxed again in LDA, in our DFT code, with steps from PET-MAD (95 atoms): 198 s on 8 vCPUs (Intel Xeon).", "LDA relaxations and responses to fields and strains, for 2 phases, in our DFT code (95 atoms): 1,562 s on 16 vCPUs (Intel Xeon Platinum 8488C).", "HSE06 single points in our DFT code, with a search for lower electronic states (95 atoms): 530 s on 16 vCPUs (Intel Xeon)."]}